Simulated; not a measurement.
{"formula": "NaHgReO4", "space_group": "Cmcm", "property": "spin–orbit splittings at the band edges", "method": {"name": "r²SCAN with spin–orbit coupling", "program": "dft", "known_error": "In our tests on 11 semiconductors with no atom heavier than tellurium, r²SCAN's split-off energies were typically 5% under the measured ones (in Carrier and Wei, arXiv:cond-mat/0403409), while its gaps are usually too narrow, and its spin splittings have had only one test against measurement (Sakano et al., arXiv:1205.3005)."}, "notes": ["The bands, and so the gap, were made self-consistent with spin–orbit coupling, with no atom moved.", "The crystal has an inversion, which with time reversal keeps every level twofold, so no band's spins are split.", "Coordinates of k are in the reciprocal axes of the conventional cell.", "The remaining notes are on the crystal's structure and ground state.", "The gap in r²SCAN+rVV10 is typically 20 to 30% too narrow, by our tests."], "caution": "The crystal's structure or ground state is in some doubt; see the notes after the results.", "values": {"r²SCAN_gap_without_the_coupling_eV": 2.94, "r²SCAN_gap_with_the_coupling_eV": 2.91, "valence_top_at": "near k = (0.57, 0.04, 0)", "conduction_bottom_at": "Γ", "valence_spin_splitting_meV": 0, "valence_spin_splitting_coefficient_α_eV_Å": 0, "conduction_spin_splitting_meV": 0, "conduction_spin_splitting_coefficient_α_eV_Å": 0}, "structure": {"cell": {"a": 6.927, "b": 10.823, "c": 7.179}, "sites": [["Na", "4c", 0, 0.0776, 0.25], ["Hg", "4c", 0, 0.4186, 0.25], ["Re", "4c", 0, 0.77, 0.25], ["O", "8f", 0, 0.1333, 0.5581], ["O", "8g", 0.2014, 0.6763, 0.25]], "relaxed_in": "r²SCAN+rVV10", "starting_structure": "a calculated one from the Alexandria database"}, "ground_state": {"method": "r²SCAN+rVV10", "program": "dft", "energy_above_hull_meV_per_atom": 106, "magnetic_order": "none"}, "notes_on_the_results": {"notes": ["Without the coupling, neither edge is a threefold level that lies clear of the other bands, so no split-off energy is given.", "The remaining notes are on the crystal's structure and ground state.", "The crystal's relaxation began in space group P2_1/m with 14 atoms in the primitive cell, and ended within 0.03 Å of the higher symmetry of space group Cmcm.", "The crystal's strongest bonds, judged by their lengths, formed layers before its relaxation, and now form a three-dimensional network."]}, "run_times": {"this_property": ["r²SCAN single point, 2 runs (14 atoms): 6 s (40 k-points) and 31 s (144 k-points) on 4 vCPUs.", "r²SCAN single point with band energies (14 atoms, 40 k-points, bands at 103 k-points): 16 s on 16 vCPUs (Intel Xeon).", "r²SCAN single point with band energies, 2 runs (14 atoms, 40 k-points): 6 s (bands at 10 k-points) and 12 s (bands at 31 k-points) on 4 vCPUs (AMD EPYC).", "r²SCAN+SOC single point with band energies (14 atoms, 40 k-points, with a search for the band edges over many further k-points): 21 s on 16 vCPUs (Intel Xeon).", "Together these used 14 vCPU-minutes."]}}